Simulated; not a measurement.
{"formula": "K3AuGe4", "space_group": "Pmmn", "property": "Seebeck coefficient against doping and temperature", "of": {"carriers": "electrons"}, "method": {"name": "Boltzmann equation at a constant relaxation time, on r²SCAN's bands with spin–orbit coupling", "program": "The DFT code and BoltzTraP2 26.3.1", "known_error": "In our tests on 18 doped crystals with gaps under 1 eV in r²SCAN, it missed 76 measured coefficients by 24 μV/K in the median, and nine in ten by under 100. Our checks add no k-points between the lines that a note describes, so a value can occasionally be off by several times what they show, above all where many bands cross near an edge, as in a supercell."}, "notes": ["Each mass is that of one parabolic band with as many electrons and the same conductivity or Seebeck coefficient. Those are of the electrons alone, and count the undoped crystal's own among them.", "The values without an axis are for grains of all orientations side by side.", "While one sign of carrier conducts, the coefficient depends on how the relaxation time changes with energy, and not on its length. The second set of values has scattering in proportion to the density of states, which in doped crystals missed measurements by more, nearly always falling short, and sometimes had the wrong sign.", "The highest power factor is sought among the dopings of 10¹⁷ to 10²¹ per cm³ that give the coefficient the carriers' own sign, and leave the Fermi level within 0.5 eV of the gap.", "Doping only moves the Fermi level in the static crystal's bands, which is crude at 10²¹ per cm³. Phonon drag and polarons are left out, and whether the crystal can be so doped or so heated isn't calculated.", "The remaining notes are on the crystal's structure and ground state.", "In an intermetallic compound, boride, carbide or silicide of a transition metal, the gap in r²SCAN can be too wide as well as too narrow."], "caution": "Some of these results are doubtful; see the notes after them.", "structure": {"origin_choice": 2, "cell": {"a": 6.688, "b": 11.918, "c": 6.104}, "sites": [["K", "2a", 0.25, 0.25, 0.0761], ["K", "4e", 0.25, 0.0139, 0.6678], ["Au", "2b", 0.25, 0.75, 0.812], ["Ge", "4e", 0.25, 0.6346, 0.1744], ["Ge", "4f", 0.5462, 0.25, 0.5557]], "relaxed_in": "r²SCAN", "starting_structure": "a measured one from the Crystallography Open Database"}, "values": {"net_doping_per_cm3": [1e+18, 1e+19, 1e+20, 1e+21], "seebeck_coefficient_microvolt_per_K": {"300 K": [-504, -310, -144, -39], "600 K": [-612, -416, -228, -72], "900 K": [-226, -456, -275, -99]}, "seebeck_coefficient_with_scattering_by_density_of_states_microvolt_per_K": {"300 K": [-438, -243, -76, -43], "600 K": [-538, -342, -161, -65], "900 K": [-302, -401, -221, -82]}, "seebeck_coefficient_by_axis_microvolt_per_K": {"a": {"300 K": [-495, -300, -132, -19], "600 K": [-591, -394, -204, -48], "900 K": [-475, -439, -248, -77]}, "b": {"300 K": [-498, -304, -141, -37], "600 K": [-608, -411, -224, -68], "900 K": [-610, -463, -270, -93]}, "c": {"300 K": [-513, -318, -152, -46], "600 K": [-624, -430, -241, -80], "900 K": [-83, -463, -288, -107]}}, "conductivity_over_relaxation_time_1e18_per_ohm_m_s": {"300 K": [0.048, 0.48, 4.6, 34], "600 K": [0.043, 0.43, 4.2, 34], "900 K": [0.082, 0.4, 3.8, 32]}, "conductivity_over_relaxation_time_by_axis_1e18_per_ohm_m_s": {"a": {"300 K": [0.051, 0.51, 4.7, 23], "600 K": [0.041, 0.4, 3.8, 22], "900 K": [0.054, 0.33, 3.1, 21]}, "b": {"300 K": [0.023, 0.23, 2.1, 15], "600 K": [0.02, 0.2, 1.9, 15], "900 K": [0.026, 0.18, 1.7, 14]}, "c": {"300 K": [0.071, 0.71, 7.1, 65], "600 K": [0.069, 0.69, 6.9, 64], "900 K": [0.17, 0.68, 6.6, 63]}}, "undoped_seebeck_coefficient_microvolt_per_K": {"600 K": 91, "900 K": 97}, "undoped_seebeck_coefficient_with_scattering_by_density_of_states_microvolt_per_K": {"600 K": -141, "900 K": -44}, "undoped_seebeck_coefficient_by_axis_microvolt_per_K": {"a": {"600 K": -475, "900 K": -322}, "b": {"600 K": -870, "900 K": -623}, "c": {"600 K": 330, "900 K": 252}}, "undoped_conductivity_over_relaxation_time_1e18_per_ohm_m_s": {"600 K": 0.0024, "900 K": 0.075}, "undoped_conductivity_over_relaxation_time_by_axis_1e18_per_ohm_m_s": {"a": {"600 K": 0.0014, "900 K": 0.037}, "b": {"600 K": 0.00052, "900 K": 0.015}, "c": {"600 K": 0.0053, "900 K": 0.17}}, "undoped_carriers_of_each_sign_per_cm3": {"600 K": 2.6e+16, "900 K": 8.5e+17}, "fermi_level_above_the_conduction_band_bottom_eV": {"300 K": [-0.08, -0.02, 0.06, 0.25], "600 K": [-0.23, -0.11, 0.02, 0.24], "900 K": [-0.37, -0.23, -0.04, 0.23]}, "conductivity_mass_in_electron_masses": {"300 K": [0.58, 0.58, 0.61, 0.82], "600 K": [0.65, 0.65, 0.68, 0.84], "900 K": [0.72, 0.72, 0.74, 0.87]}, "seebeck_mass_in_electron_masses": {"300 K": [1.1, 1.1, 1.2, 1.3], "600 K": [1.3, 1.3, 1.3, 1.2], "900 K": [1.3, 1.3, 1.3, 1.2]}, "highest_power_factor_over_relaxation_time_1e10_W_per_m_K2_s": {"300 K": 10, "600 K": 26, "900 K": 39}, "doping_at_that_power_factor_per_cm3": {"300 K": 2e+20, "600 K": 3e+20, "900 K": 4e+20}, "seebeck_coefficient_at_that_power_factor_microvolt_per_K": {"300 K": -106, "600 K": -147, "900 K": -163}, "gap_of_these_bands_eV": 0.89}, "ground_state": {"method": "r²SCAN", "program": "dft", "energy_above_hull_meV_per_atom": 0, "magnetic_order": "none"}, "notes_on_the_results": {"notes": ["The undoped crystal's own electrons and holes change the coefficient by 10 μV/K or more up to 10¹⁹ per cm³ at 900 K, and the second set's often at heavier doping and lower temperature too. Those values hang on the gap, and on giving electrons and holes the same relaxation time. r²SCAN usually makes a gap too narrow. HSE06 gives these bands a gap of 1.13 eV.", "The bands have a gap of 0.89 eV, against a gap of 0.97 eV without spin–orbit coupling.", "Within 0.3 eV of their bottom, the conduction bands have minima at the zone-boundary point k = (0.5, 0.5, 0) (one valley, shared by 2 bands) and at a point near k = (0, 0, 0.07) (2 valleys, 0.08 eV higher). Here k is in the reciprocal axes of the conventional cell. Valleys with a barrier of under 15 meV between them count as one. Where two bands cross, the interpolation can make the crossing look like a valley.", "The sums count the calculated bands' states within 1.2 eV of the band edges, with BoltzTraP2's limit on the Fermi function's argument (fd._FD_XMAX) set to 60. For the second set, our script finds the mean squared velocity at each energy in bins of 0.005 meV, on up to eight randomly shifted k-meshes.", "BoltzTraP2 interpolated the bands from 932 k-points that symmetry leaves distinct, and misses further points near the edges by about 1 meV. The crystal's lattice planes lie up to 11.9 Å apart, so each k-point near a band edge was put on a line of 16 across the zone, at right angles to those planes. As a check, the sums were repeated with lines of half as many, and with a Fourier series that is smoother from one line to the next, each time with other random shifts. That changes the given tables of Seebeck coefficients and conductivities by 2% or less, with a coefficient's size taken as at least 86 μV/K and at most 500.", "The undoped values hang on the gap, and the coefficient above all on the assumption that electrons and holes have the same relaxation time. At 600 and 900 K the two sets disagree even in its sign, so the bands alone don't settle it. At 600 K they hold only for a perfect crystal, since a real one's defects can outnumber so few carriers. At 300 K so few carriers cross the gap that they aren't given."]}, "run_times": {"this_property": ["r²SCAN+SOC single point with band energies, 5 runs (16 atoms, 24 k-points): from 22 s (bands at 13 k-points) to 2.5 min (bands at 116 k-points) on 16 vCPUs (Intel Xeon), summing to 7.0 min.", "r²SCAN+SOC single point with band energies, 4 runs (16 atoms, 24 k-points, bands at 148 k-points): 3.8 to 6.7 min each on 16 vCPUs (Intel Xeon), summing to 19 min.", "BoltzTraP2, band interpolation and Boltzmann transport, 3 runs (16 atoms, 14 bands): from 15 s to 26 s (both of those: 932 irreducible k-points) on 4 vCPUs (AMD EPYC), summing to 61 s.", "BoltzTraP2, band interpolation and search for valleys (16 atoms, 14 bands, 346 irreducible k-points): 5 s on 4 vCPUs (AMD EPYC).", "Together these used 6.9 vCPU-hours."]}}